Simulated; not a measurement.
{"formula": "MgTe2O5", "space_group": "Pbcn", "property": "the electronic and static permittivities, Born charges and optical vibrations at Γ", "method": {"name": "the dielectric response, starting from the crystal as relaxed in PBE", "program": "our DFT code", "run_in": "PBE", "as_run": ["Our DFT code calculated the response to a field and the vibrations at Γ by perturbation theory in PBE, for the relaxed crystal."], "by_quantity": ["birefringence: PBE, of the electrons alone, at long wavelengths; in size", "refractive index: PBE, of the electrons alone, at long wavelengths"], "in_general": "Perturbation theory gives the electronic permittivity and, except in most magnets, the Born charges. Where it can't take the ground state's functional, another stands in. Harmonic vibrations give the ions' part. Against measurements, r²SCAN's electronic permittivity was typically 5% off (HSE06's 2%), at worst 31% high or 66% low, and the top frequency 3%. Across 120 crystals, r²SCAN's static permittivity was typically 4% off below 20, and 21% above. Our DFT code gives the electrons' response and force constants. A repeat uses VASP. Our own scripts take slopes where runs give only forces or Berry phases, impose symmetry and sum rules, find the modes, and apply Gonze and Lee's formulas."}, "notes": ["Our DFT code calculated the response to a field and the vibrations at Γ by perturbation theory in PBE, for the relaxed crystal."], "structure": {"cell": {"a": 7.406, "b": 10.848, "c": 6.061}, "sites": [["Mg", "4c", 0, 0.0592, 0.25], ["Te", "8d", 0.1374, 0.3466, 0.0116], ["O", "4c", 0, 0.4397, 0.25], ["O", "8d", 0.1464, 0.0651, 0.5504], ["O", "8d", 0.1909, 0.2059, 0.1854]], "relaxed_in": "PBE", "starting_structure": "a measured one from the Crystallography Open Database"}, "values": {"electronic_permittivity": 4.46, "static_permittivity": 15.8, "refractive_index": 2.111, "birefringence": 0.143, "lowest_optical_vibration_at_Γ_in_cm⁻¹": 44, "highest_vibration_at_Γ_without_the_longitudinal_shift_in_cm⁻¹": 773, "highest_vibration_at_Γ_with_the_longitudinal_shift_in_cm⁻¹": 773}, "notes_on_the_results": {"notes": ["Electronic permittivity ε∞, with the ions held: 4.24 along a, 4.27 along b and 4.86 along c, with a mean of 4.46. Well below the gap and above the vibrations, the mean gives a refractive index of 2.111, and the birefringence is 0.143.", "Born charges in e, as means over directions: Mg +2.41 (principal values +2.00, +2.55 and +2.68), Te +3.93 (principal values +2.37, +3.57 and +5.84), O1 −2.58 (principal values −4.49, −2.20 and −1.05), O2 −1.75 (principal values −2.73, −1.58 and −0.95), O3 −2.09 (principal values −3.89, −1.31 and −1.08).", "Static permittivity, with the ions free and the cell held: 22.9 along a, 9.27 along b and 15.2 along c, with a mean of 15.8. Of the 11.3 that the ions add to the mean, 2.43 comes from the vibration at 58 cm⁻¹ (kinetic energy 87% Te and 12% O), 1.68 from that at 92 cm⁻¹ (71% Te and 20% O) and 1.38 from that at 152 cm⁻¹ (65% O and 34% Te). The polar vibrations' mean frequency, weighted by what each adds and taken over inverse squares, is 104 cm⁻¹.", "Optical vibrations at Γ, without the longitudinal shift, run from 44 to 773 cm⁻¹, and number 93. The lowest one's kinetic energy is 80% Te and 18% O, and the highest one's 92% O. With the field that a long polar wave brings, the polar vibrations reach 759 cm⁻¹ at most, so the highest frequency is still the 773 of one that isn't polar."]}, "run_times": {"this_calculation": ["Our DFT code, PBE DFPT Γ-point phonons, permittivity and Born charges with their ground state (32 atoms, 36 k-points, 144-point k-mesh for the field's response in a reduced basis): 32 min on 16 vCPUs (Intel Xeon)."]}}